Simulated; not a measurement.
{"formula": "Th3Bi4", "space_group": "I-43d", "property": "refractive index and optical absorption", "method": {"name": "r²SCAN+rVV10 by independent particles, moved to HSE06's gap, without excitons, local fields, phonons or spin–orbit coupling", "program": "dft", "known_error": "In our test on PbTe, whose gap spin–orbit coupling nearly closes, this method falsely made it a solar cell of 28% efficiency."}, "notes": ["If p, d or f levels of Bi form a band edge, spin–orbit coupling mixes them, which can brighten a weak or forbidden transition, though not one that parity forbids.", "The remaining notes are on the crystal's structure and ground state.", "Without spin–orbit coupling, the gap in r²SCAN+rVV10 of a compound of Pb, Bi or Po can be far wider than the real one, as it is in PbTe and Bi₂Te₃.", "With spin–orbit coupling a gap in r²SCAN+rVV10 is usually too narrow, so it needn't be nearer the real one than the gap without."], "caution": "Some of these results are doubtful; see the notes after them.", "values": {"refractive_index_at_long_wavelengths": 5.25, "electronic_permittivity": 27.6, "refractive_index_at_589_nm": 5.26, "abbe_number": null, "onset_of_direct_absorption_at_1_per_μm_eV": 0.63, "onset_above_band_gap_eV": 0.37, "onset_of_direct_absorption_at_10_per_μm_eV": 0.85, "direct_absorption_at_589_nm_per_μm": 48, "efficiency_of_an_ideal_solar_cell_0.5_μm_thick_by_direct_absorption_percent": 3.1}, "structure": {"cell": {"a": 9.616}, "sites": [["Th", "12a", 0.375, 0, 0.25], ["Bi", "16c", 0.0791, 0.0791, 0.0791]], "relaxed_in": "r²SCAN+rVV10", "starting_structure": "a calculated one from the Materials Project"}, "ground_state": {"method": "r²SCAN+rVV10", "program": "dft", "energy_above_hull_meV_per_atom": 0, "magnetic_order": "none"}, "notes_on_the_results": {"notes": ["Spin–orbit coupling takes much of HSE06's gap, so this spectrum, which lacks it, may be far from the real one.", "Every transition is moved up by 0.08 eV, which makes the least direct gap 0.56 eV, as in HSE06. The band gap in HSE06 is 0.26 eV, and without phonons nothing is absorbed between the two.", "The transition across r²SCAN+rVV10's least direct gap, at Γ, is weak: its Kane energy 2|p|²/m is 0.20 eV, as a mean over polarisations. Several states lie at each end, and the Kane energy is summed over those at one end. The first transition at that point whose mean Kane energy is 1 eV or more lies 0.52 eV higher.", "Up to 8 eV, the mean ε₂, smoothed by 0.1 eV, has peaks of 26 at 1.4 eV and 29 at 2.3 eV.", "Light of 589 nm lies above the direct gap, so the index there is the real part of a complex one, which we haven't tested and which can change fast with the wavelength. The index doesn't rise from 656 nm to 486, where it is 4.99 and 3.94, so it has no Abbe number.", "Sunlight (AM1.5G) offers 69.0 mA/cm² above the band gap of 0.26 eV, of which a film 500 nm thick on a mirror, with no reflection at its front, absorbs 62.6 by direct transitions. With only the radiative loss of a perfect absorber with that gap, a film's efficiency would be 3.1%.", "Spin–orbit coupling, which is left out, leaves little or no band gap, and may move the onsets too. A solar cell's efficiency could be far from this one.", "The onsets share the error of HSE06's gap. In our tests on 27 semiconductors to which it gave under 1 eV, HSE06 missed the measured gap by 0.2 eV on average.", "The remaining notes are on the crystal's structure and ground state.", "Spin–orbit coupling takes the ground state's density of states at the Fermi level from 0.00 to 0.03 per eV per atom."]}, "run_times": {"this_property": ["HSE06 single point with band energies, 2 runs (14 atoms, 32 k-points): 66 s (bands at 2 k-points) and 76 s (bands at 1 k-point) on 16 vCPUs (AMD EPYC).", "r²SCAN+rVV10 single point with independent-particle optics, 2 runs (14 atoms, 5×5×5 k-mesh): 54 s (1 k-point for the optics, 91 empty bands) and 12 min (150 empty bands, k·p interpolation between the k-points) on 4 vCPUs (AMD EPYC).", "Together these used 89 vCPU-minutes."]}}